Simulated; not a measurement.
{"formula": "AlPS4", "space_group": "P-42c", "property": "Seebeck coefficient against doping and temperature", "of": {"carriers": "holes"}, "method": {"name": "Boltzmann equation at a constant relaxation time, on r²SCAN's bands with spin–orbit coupling and without rVV10", "program": "The DFT code and BoltzTraP2 26.3.1", "known_error": "In our only tests with gaps over 1 eV in r²SCAN, on three oxides and TiCoSb, whose gaps reach 2.2 eV, it fell short of all 14 measured coefficients, typically by a third. Our checks add no k-points between the lines that a note describes, so a value can occasionally be off by several times what they show, above all where many bands cross near an edge, as in a supercell."}, "notes": ["Each mass is that of one parabolic band with as many holes and the same conductivity or Seebeck coefficient.", "The values without an axis are for grains of all orientations side by side.", "While one sign of carrier conducts, the coefficient depends on how the relaxation time changes with energy, and not on its length. The second set of values has scattering in proportion to the density of states, which in doped crystals missed measurements by more, nearly always falling short, and sometimes had the wrong sign.", "The highest power factor is sought among the dopings of 10¹⁷ to 10²¹ per cm³ that give the coefficient the carriers' own sign, and leave the Fermi level within 0.5 eV of the gap.", "Doping only moves the Fermi level in the static crystal's bands, which is crude at 10²¹ per cm³. Phonon drag and polarons are left out, and whether the crystal can be so doped or so heated isn't calculated.", "The remaining notes are on the crystal's structure and ground state.", "The gap in r²SCAN+rVV10 is typically 20 to 30% too narrow, by our tests."], "values": {"net_doping_per_cm3": [1e+18, 1e+19, 1e+20, 1e+21], "seebeck_coefficient_microvolt_per_K": {"300 K": [554, 359, 187, 87], "600 K": [689, 491, 299, 131], "900 K": [744, 546, 350, 162]}, "seebeck_coefficient_with_scattering_by_density_of_states_microvolt_per_K": {"300 K": [474, 277, 96, -1], "600 K": [589, 391, 199, 51], "900 K": [661, 463, 268, 100]}, "seebeck_coefficient_by_axis_microvolt_per_K": {"a": {"300 K": [552, 357, 186, 98], "600 K": [697, 499, 308, 142], "900 K": [753, 555, 358, 170]}, "c": {"300 K": [556, 361, 188, 75], "600 K": [681, 483, 290, 117], "900 K": [734, 536, 340, 152]}}, "conductivity_over_relaxation_time_1e18_per_ohm_m_s": {"300 K": [0.017, 0.17, 1.5, 9.3], "600 K": [0.01, 0.1, 0.99, 7.5], "900 K": [0.0076, 0.075, 0.74, 6.2]}, "conductivity_over_relaxation_time_by_axis_1e18_per_ohm_m_s": {"a": {"300 K": [0.013, 0.13, 1.1, 7.2], "600 K": [0.0082, 0.081, 0.78, 6.1], "900 K": [0.0061, 0.061, 0.6, 5.2]}, "c": {"300 K": [0.025, 0.25, 2.3, 14], "600 K": [0.015, 0.15, 1.4, 10], "900 K": [0.01, 0.1, 1.0, 8.1]}}, "fermi_level_below_the_valence_band_top_eV": {"300 K": [-0.1, -0.04, 0.03, 0.13], "600 K": [-0.28, -0.16, -0.04, 0.11], "900 K": [-0.49, -0.31, -0.13, 0.07]}, "conductivity_mass_in_electron_masses": {"300 K": [1.6, 1.7, 1.9, 3.0], "600 K": [2.7, 2.7, 2.8, 3.8], "900 K": [3.7, 3.7, 3.8, 4.6]}, "seebeck_mass_in_electron_masses": {"300 K": [1.6, 1.6, 1.8, 3.0], "600 K": [2.3, 2.3, 2.3, 2.5], "900 K": [2.3, 2.3, 2.3, 2.3]}, "highest_power_factor_over_relaxation_time_1e10_W_per_m_K2_s": {"300 K": 7.5, "600 K": 14, "900 K": 16}, "doping_at_that_power_factor_per_cm3": {"300 K": 6e+20, "600 K": 6e+20, "900 K": 8e+20}, "seebeck_coefficient_at_that_power_factor_microvolt_per_K": {"300 K": 106, "600 K": 168, "900 K": 183}, "gap_of_these_bands_eV": 2.96}, "structure": {"cell": {"a": 5.678, "c": 8.967}, "sites": [["Al", "2a", 0, 0, 0.25], ["P", "2b", 0.5, 0, 0.25], ["S", "8n", 0.2042, 0.2764, 0.6235]], "relaxed_in": "r²SCAN+rVV10", "starting_structure": "a calculated one from the Materials Project"}, "ground_state": {"method": "r²SCAN+rVV10", "program": "dft", "energy_above_hull_meV_per_atom": 0, "magnetic_order": "none"}, "notes_on_the_results": {"notes": ["The bands have a gap of 2.96 eV, against a gap of 2.96 eV without spin–orbit coupling.", "Within 0.3 eV of their top, the valence bands have maxima at M (one valley). Valleys with a barrier of under 15 meV between them count as one. Where two bands cross, the interpolation can make the crossing look like a valley.", "The sums count the calculated bands' states within 1.2 eV of the band edges, with BoltzTraP2's limit on the Fermi function's argument (fd._FD_XMAX) set to 60. For the second set, our script finds the mean squared velocity at each energy in bins of 0.005 meV, on up to eight randomly shifted k-meshes.", "BoltzTraP2 interpolated the bands from 231 k-points that symmetry leaves distinct, and misses further points near the edges by about 1 meV. The crystal's lattice planes lie up to 9.0 Å apart, so each k-point near a band edge was put on a line of 12 across the zone, at right angles to those planes. As a check, the sums were repeated with lines of half as many, and with a Fourier series that is smoother from one line to the next, each time with other random shifts. That changes the given tables of Seebeck coefficients and conductivities by 3% or less, with a coefficient's size taken as at least 86 μV/K and at most 500."]}, "run_times": {"this_property": ["r²SCAN single point, 2 runs (12 atoms): 7 s (36 k-points) and 13 s (150 k-points) on 4 vCPUs (AMD EPYC).", "r²SCAN single point with band energies, 3 runs (12 atoms, 36 k-points): from 9 s (bands at 7 k-points) to 15 s (bands at 44 k-points) on 4 vCPUs (AMD EPYC), summing to 35 s.", "r²SCAN+SOC single point with band energies, 3 runs (12 atoms, 36 k-points): from 15 s (bands at 24 k-points) to 47 s (bands at 157 k-points) on 16 vCPUs, summing to 98 s.", "BoltzTraP2, band interpolation and Boltzmann transport, 3 runs (12 atoms, 28 bands): from 16 s to 34 s (both of those: 231 irreducible k-points) on 4 vCPUs (AMD EPYC), summing to 72 s.", "BoltzTraP2, band interpolation and search for valleys (12 atoms, 28 bands, 80 irreducible k-points): 3 s on 4 vCPUs (AMD EPYC).", "Together these used 35 vCPU-minutes."]}}